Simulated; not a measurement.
{"formula": "Ba2TiAs3", "space_group": "Cmcm", "property": "surface energy and work function", "of": {"face": "(1 0 0)", "termination": "BaAs, with TiAs at 1.89 Å beneath it as cut"}, "method": {"name": "r²SCAN+rVV10 on a slab", "program": "dft", "known_error": "In our r²SCAN tests, work functions were 0.2 eV too low on average and up to 0.7 (37 faces of 16 crystals), and five elements' mean surface energies within 21% of measurement; compounds' are untested."}, "notes": ["The surface stress is rough: in our test on one face of a metal, it went from 0.8 to 1.9 N/m with the mesh and the thickness.", "The cut breaks 14.9 Ba–As (3.31 Å) bonds per nm², for the two new faces together.", "The slab is bare and stoichiometric. A learned potential (PET-OMat) chose its cut and starting positions, from which r²SCAN+rVV10 relaxed it. A reconstruction may have been missed, and no other thickness was tried."], "caution": "Some of these results are doubtful; see the notes after them.", "structure": {"cell": {"a": 12.637, "b": 9.186, "c": 5.845}, "sites": [["Ba", "8g", 0.1482, 0.1673, 0.25], ["Ti", "4c", 0, 0.5952, 0.25], ["As", "4c", 0, 0.8584, 0.25], ["As", "8e", 0.3491, 0, 0]], "relaxed_in": "r²SCAN+rVV10", "starting_structure": "a calculated one from the Alexandria database", "slab": {"atoms": 24, "thickness_A": 12.6, "surface_cell": {"a": 5.84, "b": 9.19, "gamma": 90.0}}}, "values": {"surface_energy_J_per_m2": 0.78, "work_function_eV": 2.13, "tensile_surface_stress_averaged_over_directions_N_per_m": 0.7, "outer_atoms_move_out_from_slab_middle_A": {"Ba": -0.04, "As": 0.01}}, "ground_state": {"method": "r²SCAN+rVV10", "program": "dft", "energy_above_hull_meV_per_atom": 0, "magnetic_order": "antiferromagnetic", "kind_of_order_is_decided_in_this_method": false}, "notes_on_the_results": {"notes": ["The slab loses the crystal's weak moments, of up to 0.12 μB, so its energy is counted from the crystal without them. A run can lose moments even where they would lower its energy, so a slab with moments may be lower.", "The remaining notes are on the crystal's structure and ground state.", "The magnetic order is undecided, since the lowest states are too close to rank with confidence. Only some starts reach its moments, and DFT often gives such a metal moments that the real one lacks, so this one's may not be real."]}, "run_times": {"this_property": ["The learned potential PET-OMat, first guess at the structure, which DFT may not use (24 atoms): 8 s on 4 vCPUs (AMD EPYC).", "The learned potential PET-OMat, screening and relaxations of candidate slabs, 3 runs (at most 96 atoms): from 33 s (1 face) to 3.6 min (12 faces) on 16 vCPUs (AMD EPYC), summing to 5.5 min.", "r²SCAN+rVV10 relaxation in a fixed cell, 4 runs (spin-polarised, cell with vacuum): from 3.0 min (48 atoms, 21 k-points, 5 steps) to 9.9 min (24 atoms, 28 k-points, 7 steps) on 16 vCPUs (Intel Xeon), summing to 29 min.", "r²SCAN+rVV10 single point, 9 runs: from 26 s (24 atoms, 384 k-points) to 4.8 min (72 atoms, 24 k-points, cell with vacuum) on 16 vCPUs, summing to 21 min.", "r²SCAN+rVV10 single point with band energies (72 atoms, 24 k-points, bands at 14 k-points, cell with vacuum): 7.2 min on 16 vCPUs (Intel Xeon).", "Together these used 17 vCPU-hours.", "These runs were for 3 cuts of its faces together."]}}